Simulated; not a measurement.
{"formula": "MoCl4", "space_group": "P-31m", "property": "effective masses", "method": {"name": "r²SCAN+U+rVV10 without spin–orbit coupling or phonons, as the bare bands' conductivity masses, averaged over each edge's carriers at 300 K", "program": "The DFT code and BoltzTraP2 26.3.1"}, "notes": ["A carrier's mass is the harmonic mean over directions.", "The distance to the next band is the least at one k-point, among the states within 0.1 eV of the edge.", "The masses are averaged over magnetic domains.", "The moments are held in their order, which a real crystal may have lost at 300 K. Another order, even of nearly the same energy, can halve or double a heavy mass.", "These masses can depend strongly on the U, and with the same U two codes differed by a quarter in one of our tests. Real carriers in such a crystal may hop as small polarons, which are left out.", "The remaining notes are on the crystal's structure and ground state.", "r²SCAN+U+rVV10 can choose the wrong magnetic order, or give one to a crystal that really has none."], "caution": "Some of these results are doubtful; see the notes after them.", "values": {"electron_mass_mₑ": 13, "electron_masses_by_direction_mₑ": {"in the ab plane": 9.4, "along c": 43}, "electron_density_of_states_mass_mₑ": 5.9, "effective_density_of_conduction_states_at_300_K_per_cm3": 3.6e+20, "distance_to_the_next_conduction_band_of_its_spin_eV": 0.07, "hole_mass_mₑ": 5.7, "hole_masses_by_direction_mₑ": {"in the ab plane": 7.4, "along c": 4.0}, "hole_density_of_states_mass_mₑ": 3.4, "effective_density_of_valence_states_at_300_K_per_cm3": 1.6e+20, "distance_to_the_next_valence_band_of_its_spin_eV": 0.0}, "structure": {"cell": {"a": 12.193, "c": 5.861}, "sites": [["Mo", "6i", 0.1751, 0.8249, 0], ["Cl", "6k", 0.1709, 0, 0.2176], ["Cl", "6k", 0.3342, 0, 0.7641], ["Cl", "12l", 0.1672, 0.4888, 0.2469]], "relaxed_in": "r²SCAN+U+rVV10 (U = 2.7 eV on Mo)", "starting_structure": "a calculated one from the Materials Project"}, "ground_state": {"method": "r²SCAN+U+rVV10", "program": "dft", "energy_above_hull_meV_per_atom": 5, "magnetic_order": "antiferromagnetic"}, "notes_on_the_results": {"notes": ["The magnetic cell is twice as large as the crystal's primitive cell. That folds the bands, so the next band can be the same one, brought from another wavevector.", "The remaining notes are on the crystal's structure and ground state.", "A U works against bonds between atoms of Mo or W, and favours moments in their place. In this crystal, atoms of Mo or W have moments, and their polyhedra share edges or faces. Not all such neighbours really bond. But if these do, their moments, their couplings and the gap may be false, and a form with shorter bonds may be more stable.", "The gap in r²SCAN+U+rVV10 may be too narrow, but a U on Mo or W can also open a gap in a crystal that is really a metal."], "on_the_method": {"known_error": "We have no test on magnets or on crystals of molecules or on bands as narrow as its electrons' and holes', whose masses depend strongly on the functional and the U, and whose real carriers often hop as small polarons."}}, "run_times": {"this_property": ["r²SCAN+U+rVV10 single point with band energies, 9 runs (60 atoms, 30 k-points, spin-polarised): from 87 s (bands at 19 k-points) to 12 min (bands at 108 k-points) on 16 vCPUs, summing to 63 min.", "BoltzTraP2, band interpolation and Boltzmann transport (60 atoms, 30 bands, 140 irreducible k-points): 5 s on 4 vCPUs (AMD EPYC).", "Together these used 17 vCPU-hours."]}}